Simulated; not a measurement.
{"formula": "Y2Ti2O5S2", "space_group": "I4/mmm", "property": "band gap under pressure", "method": {"name": "r²SCAN, from cells of slightly less and more volume with the shape and atoms relaxed, at 0 K", "program": "dft", "known_error": "In our tests of r²SCAN on nine mostly stiff crystals without moments, the gap's dE/d ln V was on average 1.0 eV from the measured one and its dE/dP 7 meV per GPa, though a soft crystal's error per GPa can be many times that."}, "notes": ["The remaining notes are on the crystal's structure and ground state.", "The gap in r²SCAN is typically 20 to 30% too narrow, by our tests."], "caution": "Some of these results are doubtful; see the notes after them.", "values": {"gap_slope_with_pressure_meV_per_GPa": -0.3, "gap_slope_with_log_volume_eV": 0.04, "least_direct_gap_slope_with_log_volume_eV": 0.04, "hydrostatic_bulk_modulus_GPa": 140}, "structure": {"cell": {"a": 3.77, "c": 22.965}, "sites": [["Y", "4e", 0, 0, 0.3339], ["Ti", "4e", 0, 0, 0.0783], ["O", "2a", 0, 0, 0], ["O", "8g", 0, 0.5, 0.0991], ["S", "4e", 0, 0, 0.2047]], "relaxed_in": "r²SCAN", "starting_structure": "a calculated one from the Materials Project"}, "ground_state": {"method": "r²SCAN", "program": "dft", "energy_above_hull_meV_per_atom": 0, "band_gap_eV": 1.14, "magnetic_order": "none"}, "notes_on_the_results": {"notes": ["With 2% less and more volume (steps of 0.02 in ln V), and the shape and atoms relaxed, the pressure changes by +2.99 and −2.62 GPa, which is a bulk modulus of 140 GPa. Each 1% of volume changes a by 0.26% and c by 0.48%.", "The r²SCAN gap changes by +1 meV when squeezed and by +3 meV when stretched, so dE/d ln V is 0.04 eV and dE/dP is −0.3 meV per GPa. The two sides differ, so that slope is rough.", "The gap stays direct, so the least direct gap has nearly the same slope.", "A slope of under 1 eV in the volume is within the method's error, so even its sign is unsure."]}, "run_times": {"this_property": ["r²SCAN relaxation in a fixed cell, 7 runs (11 atoms, 256 k-points): from 6 s (1 step) to 17 s (4 steps) on 16 vCPUs, summing to 82 s.", "r²SCAN single point with band energies, 3 runs (11 atoms, bands at 29 k-points): from 8 s to 10 s (both of those: 72 k-points) on 4 vCPUs (AMD EPYC), summing to 27 s.", "Together these used 24 vCPU-minutes."]}}